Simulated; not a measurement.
{"step": "NbBr5* + SiI3* → NbBr4* + SiBrI3*", "face": "NbSi₂(10-12)", "about": "Part of a network of reactions for the thermal atomic layer deposition of NbSi2 on itself. The slab was cut from the crystal at rev-vdW-DF2's lattice (a = 4.810, c = 6.607 Å), and is 7.6 Å thick, with its lowest 52% of atoms held and Si outermost. In rev-vdW-DF2 it had the lowest surface energy, by only 1 to 3%, of 24 endings of 6 low-index faces that aren't polar, each in its smallest cell, at chemical potentials midway between those of the film's equilibria with its two neighbouring solids. In rev-vdW-DF2's tests of this slab with Cl, CO and an adatom, a finer k-mesh than the energies' moved an energy of adsorption by up to 0.006 eV (0.5%), a wider cell (where the site was the same) by 0.01 eV (1.0%), and more held layers by 0.03 eV (2.5%), where the percentages are of those energies' mean size.", "method": "Plane-wave PAW DFT in our DFT code. rev-vdW-DF2 made the structures and vibrations, from starts that learned potentials proposed, and r²SCAN+rVV10, optB88-vdW and RPBE are single points on those structures. optB88-vdW is close kin to rev-vdW-DF2, so their agreement shows little, and RPBE has no dispersion, so it binds large fragments too weakly. A star marks what is adsorbed. Each fragment is alone in its cell on a clean face, where a film that grows is crowded and rough. Energies are electronic, with no zero-point energy unless they say so. The slab is Nb36Si80, with its lowest 60 atoms held, in a cell of 2.05 nm² by 25 Å, with a dipole correction. Its k-mesh is 2×2 shifted for structures and 2×2 shifted for energies, which are extrapolated from a Gaussian smearing of 0.2 eV. Each energy had a search for lower electronic states. rev-vdW-DF2's also tested for a magnet, and the other methods have spin only where it found one. Wavenumbers are with the slab held still, so by the reduced mass the stretch of a bond to one of its atoms is too low, by up to about half where that atom is much the lighter. Reactants and products are each at their lowest found, and apart, from runs that aren't among those timed here. For a metal complex that any cycle doses, a whole silane, H2, O2, O3 and N2O, that is only among the forms in which it lands from the gas. Atoms count as bonded within 1.22 times the sum of their covalent radii plus 0.1 Å, and hollows of different stacking aren't told apart.", "search": "The learned potential PET-MAD began 18 scans and 40 guesses with the bonds half made, and refined the lowest, which it also tried at 24 other places. Another learned potential climbed from 32 copies of the lowest tops. DFT tried 1 of the lowest paths, and a lower one may exist. Moves between sites and conformers are taken to be faster than the step. One calculator jumped between all these structures, which is the likely cause of any warning on its trajectory's energy.", "known_errors": ["Against 15 barriers of small molecules on Ru, Rh, Ir and NiAl, derived from measurements (three are those of functionals that match molecular beams, one of them RPBE), the mean absolute error was 0.41 eV (46% of the mean size) in rev-vdW-DF2, 0.50 (55%) in r²SCAN+rVV10, 0.35 (39%) in optB88-vdW and 0.16 (18%) in RPBE. On average rev-vdW-DF2 put the 7 from the gas 0.56 eV (77%) too low, the 5 splittings on the surface 0.29 eV (31%) too low and the 3 recombinations 0.28 eV (22%) too high. In rev-vdW-DF2, 29 differences between them of over 0.2 eV (0.87 on average) were 58% off, and 86% had the right sign. So rev-vdW-DF2 missed our pass mark (0.2 eV and 25%, with differences under 50% off and 85% right in sign). RPBE met it. Trends between faces are barely tested. No measured case had a halogen, a precursor or a large ligand, or was on Mo or a silicide.", "In all 26 whole reactions that were checked against tabulated enthalpies (of metal halides, carbonyls and RuO₄), all four methods put the way from the gaseous precursor to the film too far uphill, by a mean 1.6 to 1.9 eV a molecule (47% to 57% of the mean size). Their spread doesn't show this error, and how it's shared among the steps is unknown.", "A random 162 steps were searched again on PET-MAD alone, about three times as hard and from another seed. In rev-vdW-DF2 its top was over 0.1 eV lower (about 14% of a typical barrier) in 24, and that much higher in 11. Only 10 of the lower ones were converged saddles that lead to the products, and those were at most 0.5 eV lower.", "As a test of the program alone, VASP made r²SCAN+rVV10 single points on the same structures for 1099 steps of smaller fragments without spin. Its barriers differed from our DFT code's by a mean 0.004 eV (0.6% of their mean size), and by at most 0.03."], "outcome": "The top is a saddle that was converged on DFT's forces, with a negative curvature along its mode. DFT relaxations from its two sides gave the structures before and after it. Those could stop at 0.05 eV/Å, so either may be a shelf and no true minimum.", "top_above_the_reactants_eV": {"rev-vdW-DF2": 1.03, "r²SCAN+rVV10": 1.07, "optB88-vdW": 0.93, "RPBE": 1.26, "range": "0.33 eV, 31% of their mean size (0.14 eV without RPBE)"}, "reaction_energy_eV": {"rev-vdW-DF2": 0.57, "r²SCAN+rVV10": 0.5, "optB88-vdW": 0.54, "RPBE": 0.23, "range": "0.34 eV, 74% of their mean size (0.07 eV without RPBE)", "signs": "agree"}, "rates": {"about": "By transition-state theory, at kT/h over the highest in free energy of the top and the two sides, with no tunnelling, diffusion or count of equivalent paths. Where two fragments meet, a constant is per site, and is to be multiplied by both coverages. The adsorbate's atoms vibrate harmonically on a rigid slab, with imaginary modes and those under 50 cm⁻¹ raised to that, which understates the entropy of what is loosely bound.", "°C": [200, 300, 400], "forward": {"rev-vdW-DF2_zero_point_change_to_the_top_eV": -0.01, "rev-vdW-DF2_prefactor_over_the_top_at_300_°C_per_s": "4.2e+12", "log10_rate_constant_per_s": {"rev-vdW-DF2": [1.8, 3.7, 5.0], "r²SCAN+rVV10": [1.3, 3.3, 4.7], "optB88-vdW": [2.8, 4.5, 5.7], "RPBE": [-0.7, 1.6, 3.3], "range": [3.5, 2.9, 2.4], "range_without_RPBE": [1.5, 1.2, 1.0]}}, "backward": {"rev-vdW-DF2_zero_point_change_to_the_top_eV": -0.01, "rev-vdW-DF2_prefactor_over_the_top_at_300_°C_per_s": "9.0e+11", "log10_rate_constant_per_s": {"rev-vdW-DF2": [7.1, 8.0, 8.6], "r²SCAN+rVV10": [5.9, 7.0, 7.7], "optB88-vdW": [7.9, 8.6, 9.1], "RPBE": [1.0, 2.9, 4.3], "range": [6.9, 5.7, 4.8], "range_without_RPBE": [2.0, 1.6, 1.4]}}}, "in_rev-vdW-DF2": {"apart": {"NbBr5*": "Nb to 2 Nb and 5 Si; Br to 1 Nb (×2); Br to 1 Si (×2)", "SiI3*": "I to 1 Nb and 1 Si; Si to 1 Nb", "NbBr4*": "Nb to 2 Nb and 5 Si; Br to 1 Si (×2); Br to 1 Nb (×2)", "SiBrI3*": "I to 1 Nb and 1 Si"}, "along_the_path": {"before": {"eV_against_the_top_on_the_structures_mesh": -0.21, "parting_Nb1–Br4_Å": 2.76, "forming_Br4–Si8_Å": 3.42, "bonded": "Nb to 3 Nb and 2 Si; Br to 1 Nb (×3); Br to 1 Si; Si to 1 Si; I to 1 Nb"}, "top": {"eV_against_the_top_on_the_structures_mesh": 0.0, "parting_Nb1–Br4_Å": 2.94, "forming_Br4–Si8_Å": 2.86, "bonded": "Nb to 3 Nb and 2 Si; Br to 1 Nb (×3); Br to 1 Si; Si to 1 Si; I to 1 Nb and 1 Si"}, "after": {"eV_against_the_top_on_the_structures_mesh": -0.93, "parting_Nb1–Br4_Å": 4.22, "forming_Br4–Si8_Å": 2.23, "bonded": "Nb to 3 Nb and 3 Si; Br to 1 Nb (×3); Si to 1 Si; I to 2 Nb and 2 Si"}}, "at_the_top": {"bonds_to_the_slab_Å": {"Nb1–Si(s)": [2.53, 2.59], "Nb1–Nb(s)": [3.37, 3.47, 3.48], "Br3–Nb(s)": [2.72], "Br4–Si(s)": [2.57], "Br5–Nb(s)": [2.67], "Br6–Nb(s)": [2.74], "Si8–Si(s)": [2.42], "I9–Si(s)": [2.78], "I9–Nb(s)": [2.96]}, "own_bonds_Å": {"Nb1–Br2": 2.55, "Nb1–Br3": 2.74, "Nb1–Br4": 2.94, "Nb1–Br5": 2.65, "Nb1–Br6": 2.72, "Br4–Si8": 2.86, "I7–Si8": 2.5, "Si8–I9": 3.0, "Si8–I10": 2.48}, "bader_charge_e": -1.24, "bader_charges_e": {"Nb1": 1.38, "Br2": -0.49, "Br3": -0.48, "Br4": -0.47, "Br5": -0.47, "Br6": -0.49, "I7": -0.35, "Si8": 0.85, "I9": -0.32, "I10": -0.39}, "work_function_eV": {"clean": 4.98, "with_it": 5.16}, "d_band_centre_of_the_bonded_atoms_when_clean_eV": 0.62, "largest_move_of_a_slab_atom_Å": 0.27, "wavenumbers_cm-1": "114i 10 26 36 39 42 44 53 55 57 63 70 86 92 99 102 103 104 106 121 124 134 143 149 162 190 213 235 354 358", "structure_Å": "Nb1 0.00 0.00 1.42; Br2 -0.13 -0.08 3.97; Br3 1.08 2.51 1.66; Br4 -2.30 1.75 1.99; Br5 2.53 -0.52 2.01; Br6 -2.20 -1.58 1.67; I7 -5.48 2.46 3.62; Si8 -4.00 4.02 2.33; I9 -6.15 6.10 2.04; I10 -2.49 5.32 3.81; Nb(s) 1.16 2.17 -1.03; Nb(s) -2.04 -1.37 -1.05; Nb(s) 2.57 -0.66 -0.66; Si(s) -1.37 1.29 -0.36; Si(s) 0.33 -2.10 0.04; Si(s) -3.74 4.51 -0.02; Nb(s) -5.32 6.44 -0.77; Si(s) -7.65 5.20 -0.12"}}, "notes": ["SiBrI3* is taken as it lands from the gas, with no full bond from its Si to the slab. A form with one may be much lower, and may be the one in which it lands on another face.", "Whatever has over nine atoms other than H is in a wider cell than the rest. Each energy is taken against its own cell's clean slab.", "Past the top further bonds part, to give NbBr4* + SiBrI2* + I*, so the path doesn't end at the equation's products, and any backward rate follows only from detailed balance."], "run_times": ["a search for a fragment's poses with the learned potential PET-MAD (122 atoms): 1,337 s on 16 vCPUs (Intel Xeon).", "a search for a step's saddles with the learned potential PET-MAD (126 atoms): 2,708 s on 16 vCPUs (AMD EPYC).", "rev-vdW-DF2 search for a saddle and its ends in our DFT code, with the learned potential PET-MAD choosing the steps, 2 runs (126 atoms): 1,638 to 1,959 s each on 16 vCPUs (Intel Xeon).", "rev-vdW-DF2 relaxation of a slab in our DFT code (116 atoms): 73 s on 16 vCPUs (AMD EPYC).", "rev-vdW-DF2 single point on a slab in our DFT code, with a search for lower electronic states, 3 runs (116 to 126 atoms): 48 to 345 s each on 16 vCPUs (AMD EPYC).", "r²SCAN+rVV10 single point on a slab in our DFT code, with a search for lower electronic states, 2 runs (116 to 126 atoms): 156 to 213 s each on 16 vCPUs (AMD EPYC, Intel Xeon).", "optB88-vdW single point on a slab in our DFT code, with a search for lower electronic states, 2 runs (116 to 126 atoms): 44 to 54 s each on 16 vCPUs (AMD EPYC).", "RPBE single point on a slab in our DFT code, with a search for lower electronic states, 2 runs (116 to 126 atoms): 38 to 42 s each on 16 vCPUs (AMD EPYC).", "searches for saddles and their ends with a learned potential, and not DFT (126 atoms): 50 s on one shared H100.", "rev-vdW-DF2 force constants of an adsorbate by finite differences in our DFT code, 2 runs (126 atoms): 552 to 660 s each on 16 vCPUs (AMD EPYC)."]}